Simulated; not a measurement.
{"formula": "PuCl3", "space_group": "P6_3/m", "property": "infrared spectrum", "method": {"name": "r²SCAN, from the harmonic vibrations at Γ and the Born charges, with those charges from Berry phases, and with the electronic permittivity in HSE06", "program": "dft", "known_error": "In our tests of r²SCAN on 200 measured infrared and Raman lines of 41 crystals, half of the frequencies were within 1.6% and nine in ten within 7%, soft ones worst, but no intensity was compared with a measurement; none of those tests was on a magnet."}, "notes": ["In our tests HSE06's electronic permittivity was 5% below the measured one in MnO, and 7 to 25% below PBEsol+U's in four oxides.", "Only a few kinds of bond are examined in naming a mode's motion, so it may also stretch others.", "The magnetic order has less symmetry than the atoms, and the modes are averaged over its domains, so any splitting that it causes is left out.", "The lines are at their harmonic, transverse frequencies. Stability away from Γ wasn't calculated. Intensities are areas, averaged over directions and for a mole of the formula as it's written. A relative one has the largest as 100, and is null where symmetry forbids the line. Brackets give the direction of the field that is absorbed. Only the main shares of the kinetic energy are given.", "The values leave out spin–orbit coupling.", "The remaining notes are on the crystal's structure and ground state.", "A partly filled 5f shell has several states in r²SCAN, and a calculation can end in one that is up to 0.1 eV per atom above the lowest, with another gap and another ranking of the magnetic orders.", "r²SCAN puts the filled 5f levels of plutonium too high and the empty ones too low, so the real gap may be much wider than r²SCAN's, as it was by 1.5 to 2 eV in our tests of three dioxides.", "With spin–orbit coupling a gap in r²SCAN is usually too narrow, so it needn't be nearer the real one than the gap without.", "r²SCAN can choose the wrong magnetic order, or give one to a crystal that really has none."], "caution": "The crystal's structure or ground state is in some doubt; see the notes after the results.", "structure": {"cell": {"a": 7.412, "c": 4.284}, "sites": [["Pu", "2c", "1/3", "2/3", 0.25], ["Cl", "6h", 0.3895, 0.0853, 0.25]], "relaxed_in": "r²SCAN", "starting_structure": "a measured one from the Crystallography Open Database"}, "values": {"infrared_active_lines": 3, "strongest_line_cm-1": 143, "its_intensity_km_per_mol": 378, "total_intensity_km_per_mol": 704, "highest_polar_longitudinal_frequency_cm-1": 231, "lines": [{"frequency_cm-1": 66, "symmetry": "Bg", "relative_intensity": null, "raman_active": false, "kinetic_energy": "Pu 98%"}, {"frequency_cm-1": 85, "symmetry": "E2g", "relative_intensity": null, "raman_active": true, "kinetic_energy": "Pu 88%"}, {"frequency_cm-1": 123, "symmetry": "Bu", "relative_intensity": null, "raman_active": false, "kinetic_energy": "Cl 100%"}, {"frequency_cm-1": 134, "symmetry": "Au (∥ c)", "relative_intensity": 75, "raman_active": false, "kinetic_energy": "Cl 70%, Pu 30%", "motion": "stretches Pu–Cl"}, {"frequency_cm-1": 143, "symmetry": "E1u (⊥ c)", "relative_intensity": 100, "raman_active": false, "kinetic_energy": "Cl 70%, Pu 30%", "motion": "stretches Pu–Cl"}, {"frequency_cm-1": 161, "symmetry": "E2u", "relative_intensity": null, "raman_active": false, "kinetic_energy": "Cl 100%"}, {"frequency_cm-1": 165, "symmetry": "E2g", "relative_intensity": null, "raman_active": true, "kinetic_energy": "Cl 88%"}, {"frequency_cm-1": 182, "symmetry": "Ag", "relative_intensity": null, "raman_active": true, "kinetic_energy": "Cl 100%"}, {"frequency_cm-1": 187, "symmetry": "E1g", "relative_intensity": null, "raman_active": true, "kinetic_energy": "Cl 100%"}, {"frequency_cm-1": 197, "symmetry": "E1u (⊥ c)", "relative_intensity": 11, "raman_active": false, "kinetic_energy": "Cl 100%"}, {"frequency_cm-1": 211, "symmetry": "Ag", "relative_intensity": null, "raman_active": true, "kinetic_energy": "Cl 100%"}, {"frequency_cm-1": 214, "symmetry": "Bg", "relative_intensity": null, "raman_active": false, "kinetic_energy": "Cl 98%", "motion": "stretches Pu–Cl"}, {"frequency_cm-1": 216, "symmetry": "E2g", "relative_intensity": null, "raman_active": true, "kinetic_energy": "Cl 100%"}, {"frequency_cm-1": 258, "symmetry": "Bu", "relative_intensity": null, "raman_active": false, "kinetic_energy": "Cl 100%", "motion": "stretches Pu–Cl"}]}, "ground_state": {"method": "r²SCAN", "program": "dft", "energy_above_hull_meV_per_atom": 0, "magnetic_order": "ferromagnetic", "kind_of_order_is_decided_in_this_method": false}, "notes_on_the_results": {"notes": ["By symmetry, the optical modes are 2Ag + E1g + 3E2g, seen in Raman spectra alone; Au + 2E1u, seen in infrared spectra alone; and 2Bg + 2Bu + E2u, seen in neither.", "The Born charges, as means over directions and each element's atoms, are 4.03 for Pu and −1.34 for Cl. A line's dipole needn't follow from the mean Born charges, since their principal values run from −1.83 to −0.65 for Cl.", "The open shell's electrons have several states, with different dipoles. 12 of the 16 moved cells for the Born charges took their starting electrons from the resting crystal, and each one's energy shows that it kept that state.", "The force constants come from the forces in those same cells. The separate run for the phonons ended in another state, and counts only in this record's times.", "The remaining notes are on the crystal's structure and ground state.", "The ground state's moments on plutonium are the spins alone, without the orbital moments that spin–orbit coupling brings. The real moments on plutonium, and their order, may be quite different, or they may vanish.", "A distortion to a lower symmetry strains the crystal by up to 0.7% and shifts atoms by up to 0.04 Å, which is averaged out in the structure that is given."]}, "run_times": {"this_property": ["r²SCAN finite-difference Γ-point phonons with their ground state (8 atoms, 120 k-points, spin-polarised): 7.3 min on 16 vCPUs (Intel Xeon).", "r²SCAN single point with Berry-phase polarisation, with its SCF unconverged, 5 runs (8 atoms, 225 k-points, spin-polarised): 97 s to 2.5 min each on 16 vCPUs (Intel Xeon), summing to 11 min.", "r²SCAN single point with Berry-phase polarisation, 17 runs (8 atoms, 225 k-points, spin-polarised): 53 s to 7.2 min each on 16 vCPUs (Intel Xeon), summing to 65 min.", "r²SCAN series of single points with Berry-phase polarisation, all started from the first one's electrons, 3 runs (8 atoms, 225 k-points, spin-polarised): from 5.8 min (3 cells) to 10 min (5 cells) on 16 vCPUs (Intel Xeon), summing to 22 min.", "HSE06 single point (8 atoms, 45 k-points, spin-polarised): 2.4 min on 16 vCPUs (Intel Xeon).", "HSE06 DFPT permittivity and Born charges with their ground state, with its SCF unconverged (8 atoms, 45 k-points, spin-polarised): 21 s on 32 vCPUs (Intel Xeon).", "HSE06 DFPT permittivity and Born charges with their ground state (8 atoms, 45 k-points, spin-polarised): 15 min on 32 vCPUs (Intel Xeon).", "Together these used 37 vCPU-hours."]}}